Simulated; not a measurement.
{"subject": "Segregation of S in place of Co to the coincidence interface of B20 CoSi(001) with bcc Ta(110)", "series": ["Guests in place of Co at the coincidence interface of B20 CoSi(001) with bcc Ta(110), in which the guest changes", "S in place of Co at the interfaces of CoSi (B20), in which the other material or the faces that meet changes"], "method": "Plane-wave PAW r²SCAN, at a cutoff of 510 eV, with no spin–orbit coupling, zero-point energy or entropy. The periodic cell has 204 sites and one guest for every 1.15 nm² of the interface, 8.8 Å from its images. Its size is fixed, and its second interface, whose atoms are held, is 13.6 Å away across the CoSi. The learned potential PET-MAD proposed forms at the interface from 78 starts. r²SCAN relaxed 7 of those forms, mostly the likeliest to be lowest. The perfect crystal, in a cell of 128 sites, was searched likewise. Throughout, the perfect crystal included, the guest replaces one Co atom. It may prefer another sort of site, which isn't compared here. A guest beside a vacancy wasn't tried, and a large one may lie lower there. Nor was it tried on the sites of the Ta or inside that, where it may lie lower. Relaxations ran to 0.015 eV/Å, looser than the program's default, on 3 k-points with a Gaussian smearing of 0.25 eV. Each energy is a single point on 22 k-points, at a smearing of 0.15 eV, with a search for lower electronic states, extrapolated to no smearing. In those the program solves a few k-points and interpolates to the rest, which isn't its default, and the search's trials take a coarser mesh. The other cells' meshes are about as dense. The other methods are such single points on r²SCAN's lowest structures, scaled to their own volume of CoSi: PBEsol (390 eV, lengths × 1.0007) and RPBE (390 eV, lengths × 1.0174). Neighbours are an element's atoms up to 1.25 times as far as its nearest. A segregation energy is a form's energy less that of the guest's lowest form in the perfect crystal, so a negative one means that the interface binds it. The perfect crystal's lowest form was also relaxed in r²SCAN in a cell of 432 sites. That changes its lowest energy by -0.16 eV in r²SCAN, and the segregation energies count from there. PBEsol and RPBE take r²SCAN's change. Whether the guest would dissolve or precipitate isn't tested.", "known_errors": "In our tests on 6 cases at interfaces, twice the area moved the lowest segregation energy by 0.04 eV on average (8% of the mean size, and at most 0.11 eV), and the change in the work of separation by 0.07 eV on average (8% of the mean size, and at most 0.18 eV). Harder searches on other potentials found a form over 0.05 eV lower, in the bulk or at the interface, in none of 20 random cases, and on the faces in 4 of 20. None of those tests had a compound wire or SiO2. ", "lab_check": "Too few measurements could be compared to pass or fail our segregation energies at interfaces. Against the only one, a loosely measured enthalpy at Al's interface with Al₂O₃, r²SCAN bound the guest too weakly, by 57% of the measured size.", "clean_interface": {"method": "r²SCAN", "surface_cells_of_wire_and_partner": [6, 15], "angle_between_their_shortest_lattice_vectors_deg": 1.0, "wire_strain_percent": 0, "partner_principal_strains_percent": [2.7, -3.2], "wire_thickness_A": 13.6, "partner_thickness_A": 9.3, "wire_atoms_in_a_full_layer": 24, "wire_atoms_added_at_the_interface": 0, "wires_outer_layers": [{"atoms": 24, "spacing_from_the_partners_first_layer_A": 2.4}], "pairs_across_the_interface": {"Co-Ta": {"shortest_A": 2.35, "within_3.55_A": {"pairs_per_nm2": 30.4, "mean_A": 2.98}}, "Si-Ta": {"shortest_A": 2.47, "within_3.37_A": {"pairs_per_nm2": 27.8, "mean_A": 2.87}}}, "work_of_separation_J_m2": 3.81, "work_of_parting_one_layer_within_the_wire_J_m2": 3.12, "doubts": ["Some of these results are doubtful; see the notes after them."], "found_by": "learned potentials' searches over translations and the number of the wire's formula units, with the lowest forms relaxed in r²SCAN. The orientation and termination were chosen, and the interface was kept sharp.", "notes_on_the_results": {"doubts": ["It has an electronic state 0.09 eV a cell below the one in which it was relaxed."]}}, "doubts": ["Some of these results are doubtful; see the notes after them."], "in_the_perfect_crystal": [{"form": "in place of Co", "r²SCAN": {"site_without_the_guest": {"neighbours": "7 Si at a mean 2.35 Å and 6 Co at a mean 2.70 Å", "Voronoi_volume_A3": 10.5}, "guest_off_that_site_A": 0.69, "guest_to_neighbours_A": {"Co": [2.15, 2.23], "Si": [2.23, 2.27, 2.38, 2.55, 2.57]}, "guest_Voronoi_volume_A3": 11.4, "largest_move_of_the_host_A": 0.28, "guest_Bader_charge_e": -1.32}}], "at_the_interface": [{"form": "in place of Co, 1.8 Å from the plane, towards the Ta", "such_places_per_nm2": 0.87, "note": "The guest or the wire has displaced an atom of the other material, so the interface is no longer sharp.", "r²SCAN": {"site_without_the_guest": {"neighbours": "5 Si at a mean 2.28 Å, 1 Ta at a mean 2.35 Å and 3 Co at a mean 2.63 Å", "Voronoi_volume_A3": 11.4}, "guest_off_that_site_A": 3.04, "guest_to_neighbours_A": {"Ta": [2.39, 2.39, 2.45, 2.59, 2.61, 2.71, 2.82, 2.98]}, "guest_Voronoi_volume_A3": 14.7, "largest_move_of_the_host_A": 1.71, "guest_Bader_charge_e": -1.53, "segregation_energy_eV": -6.1}}, {"form": "off its site, on the plane, with one Co site left empty 1.6 Å away", "such_places_per_nm2": 0.87, "r²SCAN": {"site_without_the_guest": {"neighbours": "5 Si at a mean 2.33 Å, 2 Ta at a mean 2.59 Å and 3 Co at a mean 2.62 Å", "Voronoi_volume_A3": 11.6}, "guest_off_that_site_A": 1.64, "guest_to_neighbours_A": {"Co": [2.17], "Ta": [2.36, 2.38, 2.48, 2.52], "Si": [2.54, 2.64, 3.15]}, "guest_Voronoi_volume_A3": 13.8, "largest_move_of_the_host_A": 0.5, "guest_Bader_charge_e": -1.27, "segregation_energy_eV": -4.45}}, {"form": "off its site, 0.9 Å from the plane, towards the Ta, with one Co site left empty 2.2 Å away", "such_places_per_nm2": 0.87, "r²SCAN": {"site_without_the_guest": {"neighbours": "5 Si at a mean 2.28 Å, 1 Ta at a mean 2.35 Å and 3 Co at a mean 2.63 Å", "Voronoi_volume_A3": 11.4}, "guest_off_that_site_A": 2.24, "guest_to_neighbours_A": {"Ta": [2.26, 2.28, 2.36, 2.39, 2.4], "Si": [2.55]}, "guest_Voronoi_volume_A3": 13.8, "largest_move_of_the_host_A": 0.55, "guest_Bader_charge_e": -1.54, "segregation_energy_eV": -4.28}}, {"form": "in place of Co, 0.5 Å from the plane", "such_places_per_nm2": 0.87, "r²SCAN": {"site_without_the_guest": {"neighbours": "6 Si at a mean 2.36 Å and 5 Co at a mean 2.69 Å", "Voronoi_volume_A3": 11.9}, "guest_off_that_site_A": 1.46, "guest_to_neighbours_A": {"Co": [2.13], "Si": [2.33, 2.48, 2.72], "Ta": [2.35, 2.4, 2.51]}, "guest_Voronoi_volume_A3": 13.3, "largest_move_of_the_host_A": 0.56, "guest_Bader_charge_e": -1.29, "segregation_energy_eV": -4.01}}, {"form": "off its site, 0.2 Å from the plane, with one Co site left empty 1.6 Å away", "such_places_per_nm2": 0.87, "r²SCAN": {"site_without_the_guest": {"neighbours": "6 Si at a mean 2.38 Å, 5 Co at a mean 2.76 Å and 4 Ta at a mean 3.41 Å", "Voronoi_volume_A3": 12.4}, "guest_off_that_site_A": 1.6, "guest_to_neighbours_A": {"Co": [2.17], "Ta": [2.35, 2.42, 2.57, 2.69], "Si": [2.47, 2.5, 2.76]}, "guest_Voronoi_volume_A3": 13.9, "largest_move_of_the_host_A": 0.56, "guest_Bader_charge_e": -1.25, "segregation_energy_eV": -3.71}}, {"form": "in place of Co, 0.4 Å from the plane (the roomiest site)", "such_places_per_nm2": 0.87, "r²SCAN": {"site_without_the_guest": {"neighbours": "6 Si at a mean 2.40 Å, 5 Co at a mean 2.79 Å and 4 Ta at a mean 3.38 Å", "Voronoi_volume_A3": 12.6}, "guest_off_that_site_A": 1.31, "guest_to_neighbours_A": {"Co": [2.32], "Ta": [2.35, 2.41, 2.74, 2.74], "Si": [2.44, 2.55, 2.72, 3.04]}, "guest_Voronoi_volume_A3": 13.9, "largest_move_of_the_host_A": 0.39, "guest_Bader_charge_e": -1.19, "segregation_energy_eV": -3.68}}, {"form": "in place of Co, 0.2 Å from the plane", "such_places_per_nm2": 0.87, "r²SCAN": {"site_without_the_guest": {"neighbours": "5 Si at a mean 2.40 Å, 3 Ta at a mean 2.68 Å and 3 Co at a mean 2.68 Å", "Voronoi_volume_A3": 12.0}, "guest_off_that_site_A": 1.09, "guest_to_neighbours_A": {"Co": [2.22], "Ta": [2.34, 2.39, 2.49, 2.57], "Si": [2.39, 2.71]}, "guest_Voronoi_volume_A3": 13.7, "largest_move_of_the_host_A": 0.69, "guest_Bader_charge_e": -1.3, "segregation_energy_eV": -3.51}}], "lowest_form": {"segregation_energy_eV": {"r²SCAN": -4.45, "PBEsol": -4.18, "RPBE": -3.92}, "agreement": "The methods agree on the sign. In r²SCAN, PBEsol and RPBE the interface binds the guest. They span 0.53 eV, or 12% of the largest."}, "cohesion": {"method": "The cell is parted between its two materials by 13 Å of vacuum, with a dipole correction, and relaxed. The change in the work of separation is the guest's energy on the faces less that in its lowest form at the interface (Rice and Wang's measure), so a positive one strengthens it and a negative one embrittles it. This is ideal brittle parting, with no plasticity, and it matters only as far as the guest gathers there. r²SCAN relaxed 6 forms on the faces, all but one from the potential. The two materials stay joined at the cell's second interface.", "lab_check": "This sort missed its lab check, of the sign of a guest's effect on adhesion. With the guest in the lowest form that counted on either face, r²SCAN (in some cases r²SCAN+rVV10) had the right sign in 12 of 13 cases where it lowers a measured adhesion, and in 6 of 11 where it raises one (3 of 11 before we found values on oxides' faces unsound, and stopped counting them). With the guest kept on the wire's face those were 9 of 13 and 9 of 11. Most of the measurements are loose, and a bare face can be far more reactive than a real one.", "doubts": ["Some of these results are doubtful; see the notes after them."], "with_the_guest_on_the_face_of_the_wire": {"form": "1.1 Å beyond the outermost plane of the face of CoSi, with one Co site left empty 2.4 Å away", "r²SCAN": {"site_without_the_guest": {"neighbours": "5 Si at a mean 2.31 Å and 3 Co at a mean 2.67 Å"}, "guest_off_that_site_A": 2.43, "guest_to_neighbours_A": {"Si": [2.13, 2.23], "Co": [2.49, 3.07]}, "largest_move_of_the_host_A": 0.36, "guest_Bader_charge_e": -1.27, "change_in_work_function_eV": -0.01, "segregation_energy_eV": -5.46}}, "with_the_guest_on_the_face_of_the_other_material": {"form": "1.7 Å beyond the outermost plane of the face of Ta, with one Co site left empty on the other face", "r²SCAN": {"site_without_the_guest": {"neighbours": "5 Si at a mean 2.30 Å and 3 Co at a mean 2.67 Å"}, "guest_to_neighbours_A": {"Ta": [2.42, 2.42, 2.8, 2.81]}, "largest_move_of_the_host_A": 0.18, "guest_Bader_charge_e": -1.11, "change_in_work_function_eV": 0.02, "segregation_energy_eV": -7.85}, "change_in_work_of_separation_eV_per_guest": {"r²SCAN": -3.4, "PBEsol": -3.07, "RPBE": -3.23}}, "notes_on_the_results": {"doubts": ["A form on the CoSi that relaxed about 0.3 eV lower than the one given there isn't counted, since in it the guest and another defect lie apart.", "In r²SCAN and RPBE, on the faces, the cell without the guest is magnetic, which may be an artefact.", "The clean CoSi parts more easily within itself, so this isn't where the joint would break, and its own atoms may also gain by staying on the other face."]}}, "structure": {"about": "The lowest form at the interface, relaxed in r²SCAN, in Å, from the guest outwards. The interface is normal to z.", "cell": [[8.764, 0.0, 0.0], [-4.382, 13.147, 0.0], [-0.828, -0.681, 22.894]], "atoms": "S 0.00 0.00 0.00; Co 0.35 -1.11 -1.83; Ta 1.40 1.66 0.92; Ta -1.26 -1.58 1.26; Ta 1.74 -1.41 1.06; Ta -1.80 1.44 1.03; Si 1.28 1.12 -1.89; Si -2.03 -1.27 -1.13; Si 2.67 -1.13 -1.24; Ta 0.05 0.07 3.40; Si -3.07 1.04 -1.39; Co -1.00 -3.25 -1.09; Co -1.85 -0.16 -3.12; Si -1.65 3.12 -1.01; Co 0.39 3.20 -1.86; Co 3.43 0.92 -1.15; Si 1.26 -3.29 -1.28; Si -0.95 1.92 -3.20; Si 0.38 -0.25 -4.01; Si -0.94 -2.43 -3.23; Co 2.54 -0.21 -3.28; Ta 0.21 4.04 0.97; Si 2.56 3.14 -1.00; Ta -0.14 -4.06 1.07; Ta 0.87 -2.59 3.43; Ta -0.81 2.71 3.35; Ta -2.90 0.03 3.30; Ta 2.95 0.08 3.29; Co 1.29 2.01 -4.09; Ta 2.14 2.72 3.42; Co 3.53 -3.21 -0.96; Ta -2.10 -2.66 3.50; Co 1.27 -2.37 -4.09; Ta 4.69 -1.24 0.78; Si -3.17 -3.32 -1.79; Ta -4.59 1.57 1.02; Ta 2.74 -3.99 1.21; Ta -2.71 4.13 1.09; Si 3.47 1.95 -3.20; Co 4.74 -1.15 -2.05; Si 3.40 -2.46 -3.25; Co -3.99 3.20 -1.69; Co -3.09 2.00 -4.05; Co -1.83 4.14 -3.11; Co -0.91 1.07 -5.35; Co -1.01 5.37 -0.98; Co -3.08 -2.40 -4.09; Si -3.94 -0.21 -4.08; Ta 3.80 -2.53 3.38; Ta -3.69 2.72 3.41; Si -1.69 -5.41 -0.96; Si 0.44 4.16 -3.95; Si 1.27 5.46 -1.34; Si -1.78 -1.07 -5.40; Co 2.55 4.19 -3.06; Co 0.38 -5.52 -1.81; Co -1.82 -4.61 -3.13; Ta 1.09 1.40 5.69; Ta -1.01 -1.26 5.74; Co 2.54 -4.56 -3.05; Si 0.43 -4.61 -3.94; Ta -1.89 1.36 5.65; Si 2.60 -1.07 -5.42; Si 2.54 -5.51 -0.96; Ta 1.94 -1.22 5.71; Co -0.91 -3.32 -5.33; Co 0.35 -1.11 -6.26; Ta -1.16 -5.22 3.52; Si 1.23 1.13 -6.22; Ta 1.20 5.32 3.50; Si -3.15 5.43 -1.66; Co 3.48 1.10 -5.37; Ta 1.76 -5.22 3.49; Si -1.77 3.31 -5.36; Ta -1.69 5.33 3.49; Ta 0.80 -6.52 0.93; Si 2.62 3.32 -5.36; Si -3.98 4.12 -3.90; Ta 5.66 -3.96 0.92; Ta -0.12 -3.87 5.80; Ta 0.17 4.00 5.73; Ta -3.92 -1.21 5.68; Ta -2.21 -6.55 1.23; Co 0.36 3.26 -6.23; Ta -5.57 4.14 1.25; Si -3.14 1.14 -6.22; Si 1.22 -3.27 -6.17; Si -0.94 6.32 -3.10; Co 3.47 -3.35 -5.32; Co 4.76 -5.56 -1.64; Ta 2.77 -3.89 5.79; Ta -4.78 1.36 5.68; Ta -2.72 4.04 5.79; Ta -3.06 -3.84 5.80; Co -5.24 5.44 -0.89; Ta 3.76 -6.53 1.15; Co 1.29 6.37 -3.99; Co -0.91 5.45 -5.27; Si 4.77 -4.67 -3.91; Co -1.84 -0.19 -7.54; Ta 4.70 -5.17 3.46; Si -1.77 -5.48 -5.33; Ta -4.58 5.37 3.52; Si -0.95 1.95 -7.60; Ta 0.02 0.14 7.92; Co 4.75 -1.11 -6.27; Co 2.55 -0.19 -7.55; Si -0.97 -2.44 -7.55; Si 2.60 -5.47 -5.31; Co -4.01 3.26 -6.23; Co -3.08 6.37 -3.99; Co 0.36 -5.53 -6.18; Si 1.25 5.48 -6.14; Ta -0.94 2.64 7.91; Si 0.42 -0.24 -8.41; Ta 0.98 -2.43 8.05; Si 3.43 1.94 -7.61; Ta 2.88 0.19 8.12; Si 3.42 -2.44 -7.54; Ta -2.92 0.01 8.13; Ta 0.80 -6.47 5.86; Co -1.82 4.16 -7.51; Si -3.14 5.48 -6.13; Co 1.29 1.99 -8.49; Co 1.28 -2.37 -8.39; Si -5.34 6.31 -3.12; Ta -2.00 -2.57 8.22; Ta 2.09 2.72 8.23; Co -1.82 -4.61 -7.47; Co 2.56 4.17 -7.51; Ta -2.17 -6.50 5.78; Si 5.61 -3.28 -6.18; Ta -5.67 3.98 5.77; Co 2.55 -4.60 -7.45; Ta 3.80 -2.49 7.98; Ta -3.72 2.63 8.01; Co -5.28 5.43 -5.26; Co -3.09 1.99 -8.47; Co -3.10 -2.38 -8.41; Si 0.42 4.11 -8.39; Ta 3.69 -6.52 5.85; Si 0.40 -4.65 -8.31; Co 4.74 -5.53 -6.19; Ta -1.16 -5.20 8.07; Si 4.78 -0.25 -8.42; Ta 1.19 5.28 8.12; Co -0.88 1.06 -9.73; Si -0.95 6.29 -7.51; Ta 1.74 -5.14 8.38; Si -1.79 -1.07 -9.79; Ta -1.70 5.30 8.31; Si -3.95 4.11 -8.38; Co 0.51 1.40 10.03; Si -0.55 -1.05 10.08; Si 2.60 -1.08 -9.84; Co -0.92 -3.33 -9.66; Co 3.46 1.05 -9.77; Si -1.76 3.28 -9.87; Co 1.29 6.35 -8.37; Si -1.74 1.33 10.39; Si 4.80 -4.64 -8.30; Si 2.61 3.29 -9.80; Ta -4.68 5.25 8.02; Co 0.37 -1.12 -10.63; Co 0.29 -3.24 10.21; Ta 4.79 -5.16 8.10; Co 3.49 -3.32 -9.61; Si -0.27 3.66 10.10; Si 1.23 1.12 -10.68; Si 4.04 -0.95 10.12; Co -3.09 6.33 -8.37; Co 1.67 -0.91 10.78; Co -4.03 1.31 10.12; Si 1.24 -3.26 -10.44; Si -3.14 1.11 -10.60; Co -0.91 5.42 -9.67; Si -5.33 6.29 -7.52; Si 2.59 1.28 10.81; Si 2.55 -3.09 10.45; Co 0.35 3.26 -10.71; Si -1.78 -5.48 -9.71; Co -2.65 -0.86 10.96; Si 2.61 -5.47 -9.64; Si -1.83 -3.16 10.94; Co -2.61 3.50 10.75; Co 4.83 -3.15 10.17; Si -0.39 -5.31 10.43; Co 1.78 3.59 11.02; Co 4.71 -1.16 -10.67; Si -4.86 3.60 10.15; Co 0.42 5.86 10.28; Co -3.99 3.28 -10.65; Co 0.36 -5.57 -10.48; Si 1.25 5.50 -10.51; Si 3.79 -5.25 10.35; Co -5.26 5.42 -9.67; Si -3.10 5.47 -10.56; Co -3.82 5.83 10.20; Si 5.60 -3.28 -10.52; Co 1.72 -5.21 11.19; Co -2.66 -5.28 11.03; Si -1.75 5.67 11.02; Co 4.74 -5.49 -10.47; Si -6.11 5.72 10.75"}, "notes_on_the_results": {"doubts": ["r²SCAN gives CoSi moments here that are probably that functional's error, and which have moved its values at such interfaces by up to about 30%. So the other methods are the better guide.", "A form at the interface that relaxed about 1.6 eV lower isn't counted, since in it the materials mixed.", "In r²SCAN, at the interface, the cell without the guest is magnetic, which may be an artefact."]}, "run_times": ["relaxations with the learned potential PET-MAD, which propose the guest's sites, 3 runs (128 to 204 atoms): 89 to 781 s each on 16 vCPUs (AMD EPYC, Intel Xeon).", "r²SCAN relaxation, 3 runs (128 atoms): 78 to 200 s each on 8 vCPUs (AMD EPYC).", "r²SCAN single point, with a search for lower electronic states, in the DFT code, 4 runs (128 to 204 atoms): 32 to 359 s each on one H200.", "r²SCAN single point, with a search for lower electronic states, in the DFT code (128 atoms): 1,354 s on 16 vCPUs (Intel Xeon).", "PBEsol stresses of the perfect crystal, for its lattice, in the DFT code (8 atoms): 11 s on 16 vCPUs (AMD EPYC).", "PBEsol single point, with a search for lower electronic states, in the DFT code, 2 runs (128 atoms): 183 to 222 s each on 16 vCPUs (AMD EPYC, Intel Xeon).", "RPBE stresses of the perfect crystal, for its lattice, in the DFT code (8 atoms): 11 s on 16 vCPUs (AMD EPYC).", "RPBE single point, with a search for lower electronic states, in the DFT code, 2 runs (128 atoms): 271 to 595 s each on 16 vCPUs (AMD EPYC, Intel Xeon).", "r²SCAN relaxation, 2 runs (204 atoms): 19 to 52 s each on one H200.", "r²SCAN relaxation, 13 runs (204 atoms): 352 to 1,266 s each on 16 vCPUs (AMD EPYC, Intel Xeon).", "r²SCAN single point, with a search for lower electronic states, in the DFT code, 12 runs (128 to 432 atoms): 41 to 226 s each on one H100.", "PBEsol single point, with a search for lower electronic states, in the DFT code, 3 runs (204 atoms): 27 to 57 s each on one H100.", "PBEsol single point, with a search for lower electronic states, in the DFT code, 2 runs (204 atoms): 28 to 53 s each on one H200.", "RPBE single point, with a search for lower electronic states, in the DFT code, 3 runs (204 atoms): 34 to 79 s each on one H100.", "RPBE single point, with a search for lower electronic states, in the DFT code, 2 runs (204 atoms): 33 to 64 s each on one H200.", "r²SCAN relaxation, 8 runs (204 to 432 atoms): 17 to 106 s each on one H100."]}